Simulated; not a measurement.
{"formula": "Sr3Ce2PuAs6", "space_group": "C2/m", "property": "relaxed structure and formation energy", "method": {"name": "r²SCAN+rVV10", "program": "dft", "known_error": "On compounds of Pa to Cm in our tests, with or without rVV10, it missed over 50 measured formation enthalpies by 0.07 to 0.08 eV per atom and 147 volumes by 2.2% on average."}, "notes": ["A learned potential took the relaxation's first steps, and DFT finished it. No distortion of lower symmetry was looked for, except any that an order of spins or orbitals brings, so the crystal may be unstable against one.", "The values with spin–orbit coupling rest on a further run, with no atom moved and the spins started along c. All the others leave it out. With Pa to Cm we haven't tested the coupling's effect on the formation energy against measurement, and it can differ much between functionals and between programs.", "The hull is built from a list of measured and predicted phases of these elements, in the same method. Most of those were relaxed by a learned potential and then loosely by DFT, which in a few left the potential's cell as it was.", "In our tests the cohesive energies of Th to Cm missed by up to 1 eV per atom.", "The density takes Pu's mass number as 244.", "A label such as Sr1 counts that element's sites, in the structure's order.", "Our list of phases has no other structure of this formula, so none was compared.", "r²SCAN leaves the 4f electron of trivalent Ce at the Fermi level, which can make an insulator a metal. A partly filled 4f shell has several states in r²SCAN, and a calculation can end in one that is up to 0.1 eV per atom above the lowest.", "A partly filled 5f shell has several states in r²SCAN, and a calculation can end in one that is up to 0.1 eV per atom above the lowest, with another gap and another ranking of the magnetic orders.", "The moments on plutonium are the spins alone, without the orbital moment, which opposes the spin and is usually as large or larger. The real moments on plutonium, and their order, may be quite different, or they may vanish. With five 5f electrons plutonium's real moment is about 1 μB at most, and with six it is zero, so a larger spin here doesn't mean a larger real moment.", "Plutonium has no stable isotope, so this crystal is radioactive.", "Its gap is called direct or indirect in the zone of the magnetic cell, which is twice as large as the crystal's primitive cell and folds its bands.", "r²SCAN+rVV10 can choose the wrong magnetic order, or give one to a crystal that really has none."], "caution": "Some of these results are doubtful; see the notes after them.", "values": {"formation_energy_eV_per_atom": -1.452, "energy_above_hull_meV_per_atom": 5, "cohesive_energy_eV_per_atom": 4.5, "band_gap_eV": 0.35, "gap_is_direct": false, "least_direct_gap_eV": 0.39, "density_g_per_cm3": 6.08, "volume_Å3_per_atom": 28.17, "magnetic_order": "antiferromagnetic", "kind_of_order_is_decided_in_this_method": true, "net_moment_μB_per_formula_unit": 0.0, "formation_energy_with_spin_orbit_eV_per_atom": -1.464, "band_gap_with_spin_orbit_eV": 0.32, "dimensions_of_bonding": 3, "is_polar": false, "nearest_neighbours_Å": {"Pu–As": 2.91, "Ce–As": 2.93, "Sr–As": 3.16}, "neighbours": {"Sr1": "6 As (4 at 3.17 and 2 at 3.19 Å) [SrAs₆ octahedron, angles 85 to 95°]", "Sr2": "6 As (2 at 3.16, 2 at 3.17 and 2 at 3.18 Å) [SrAs₆ octahedron, angles 84 to 95°]", "Ce": "6 As at 2.93 Å [CeAs₆ octahedron, angles 85 to 95°]", "Pu": "6 As at 2.91 Å [PuAs₆ octahedron, angles 86 to 94°]", "As1": "1 Pu at 2.91 Å, 2 Ce at 2.93 Å and 3 Sr (2 at 3.17 and 1 at 3.19 Å)", "As2": "1 Pu at 2.91 Å, 2 Ce at 2.93 Å and 3 Sr (1 at 3.16, 1 at 3.17 and 1 at 3.18 Å)"}, "lowest_mixture_of_other_formulas": [{"formula": "SrCeAs2", "space_group": "R-3m", "share_of_atoms": 0.6, "formation_energy_eV_per_atom": -1.516, "structure_is_from": "Alexandria"}, {"formula": "SrAs", "space_group": "P-62m", "share_of_atoms": 0.2, "formation_energy_eV_per_atom": -1.297, "structure_is_from": "the Materials Project"}, {"formula": "CePu5As6", "space_group": "C2/m", "share_of_atoms": 0.2, "formation_energy_eV_per_atom": -1.444, "structure_is_from": "Alexandria"}], "energy_above_that_mixture_meV_per_atom": 5}, "structure": {"cell": {"a": 7.426, "b": 12.879, "c": 7.492, "beta": 109.34}, "sites": [["Sr", "2a", 0, 0, 0], ["Sr", "4g", 0, 0.3329, 0], ["Ce", "4h", 0, 0.1666, 0.5], ["Pu", "2d", 0, 0.5, 0.5], ["As", "4i", 0.2425, 0, 0.7198], ["As", "8j", 0.2386, 0.3343, 0.7198]], "relaxed_in": "r²SCAN+rVV10", "before_relaxation": {"source": "a calculated one from the Alexandria database", "space_group": "C2/m", "cell": {"a": 7.485, "b": 12.963, "c": 7.528, "beta": 109.35}, "sites": [["Sr", "2a", 0, 0, 0], ["Sr", "4g", 0, 0.3329, 0], ["Ce", "4h", 0, 0.1666, 0.5], ["Pu", "2d", 0, 0.5, 0.5], ["As", "4i", 0.242, 0, 0.7178], ["As", "8j", 0.238, 0.3346, 0.718]]}}, "notes_on_the_results": {"notes": ["Through its 6 As, each Sr shares edges with 6 Sr, 4 Ce and 2 Pu, and corners with 4 Ce and 2 Pu. Through its 6 As, Ce shares edges with 6 Sr, 3 Ce and 3 Pu, and corners with 6 Sr. Through its 6 As, Pu shares edges with 6 Sr and 6 Ce, and corners with 6 Sr.", "The formation energy is relative to fcc Sr (ferromagnetic in r²SCAN+rVV10, unlike the real metal; the moments lower that metal by about 8 meV per Sr atom), fcc Ce, distorted δ-Pu (not its usual form, antiferromagnetic in r²SCAN+rVV10, unlike the real metal) and grey As.", "Spin–orbit coupling changes the gap by at most a third, and on average narrows the direct gaps by under a third of the least one, so the bands are taken not to be inverted by it. Its band edges weren't searched for again with spin–orbit coupling, so its gap with that may be too wide.", "In r²SCAN+rVV10, a gap as narrow as this crystal's is often half the real one, or less.", "Its Ce comes out tetravalent, with no moment, which is doubtful in a compound without N, O, F or Cl: in our tests Ce was trivalent in all 30 such compounds that had a gap and a measured structure, though most of their formulas ask for that. So the real crystal, if it exists, may have moments on Ce, and then a narrower gap or none, whatever the method's usual error."]}, "run_times": {"relaxation_and_ground_state": ["The learned potential PET-OMat, first guess at the structure, which DFT may not use (12 atoms): 8 s on 4 vCPUs (Intel Xeon).", "r²SCAN+rVV10 single point (12 atoms, 3×3×3 k-mesh, spin-polarised): 2.9 min on 4 vCPUs (Intel Xeon).", "r²SCAN+rVV10 single point, 11 runs (spin-polarised): from 28 s (24 atoms, 32 k-points, light settings) to 3.2 min (12 atoms, 192 k-points) on 16 vCPUs, summing to 17 min.", "r²SCAN+rVV10 single point (24 atoms, 90 k-points, spin-polarised): 13 min on 32 vCPUs (Intel Xeon).", "r²SCAN+rVV10 relaxation, 2 runs (spin-polarised, 4 steps): 3.4 min (12 atoms, 63 k-points) and 5.4 min (24 atoms, 32 k-points) on 16 vCPUs (Intel Xeon).", "r²SCAN+rVV10 relaxation (24 atoms, 32 k-points, spin-polarised, 4 steps): 11 min on 32 vCPUs (AMD EPYC).", "r²SCAN+rVV10 relaxation, with its SCF unconverged (24 atoms, 32 k-points, spin-polarised): 6.4 min on 16 vCPUs (Intel Xeon).", "r²SCAN+rVV10 single point with band energies, 2 runs (24 atoms, 90 k-points, spin-polarised): 13 min (bands at 29 k-points) and 19 min (bands at 155 k-points) on 32 vCPUs (Intel Xeon).", "r²SCAN+rVV10 single point with band energies (24 atoms, 24 k-points, bands at 13 k-points, spin-polarised): 3.5 min on 16 vCPUs (AMD EPYC).", "r²SCAN+rVV10+SOC single point with band energies (24 atoms, 24 k-points, bands at 13 k-points): 23 min on 32 vCPUs (Intel Xeon).", "Together these used 52 vCPU-hours."]}}